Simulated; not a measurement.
{"formula": "GaSbO4", "space_group": "I4_1md", "property": "electric field gradients and quadrupole couplings", "method": {"name": "r²SCAN", "program": "dft", "known_error": "In our tests on 74 crystals, 83 quadrupole couplings of various elements lay typically 10% from the measured ones, and within 25% four times in five, though small ones can be far off."}, "notes": ["The gradients are for atoms at rest. Vzz is the tensor's principal value of largest size. A coupling is the size of eQVzz/h, for the isotope's tabulated quadrupole moment Q (Stone, IAEA, INDC(NDS)-0833, 2021). A site's number counts its element's sites in the structure's order.", "Spin–orbit coupling is left out, which can move the gradients at and beside Sb. In our tests it moved some heavy elements' by next to nothing, and Bi's in Bi₂Se₃ by over half.", "The remaining notes are on the crystal's structure and ground state.", "The gap in r²SCAN is typically 20 to 30% too narrow, by our tests."], "caution": "Some of these results are doubtful; see the notes after them.", "structure": {"cell": {"a": 6.509, "c": 6.091}, "sites": [["Ga", "4a", 0, 0, 0], ["Sb", "4a", 0, 0, 0.4858], ["O", "8b", 0, 0.1917, 0.7418], ["O", "8b", 0, 0.1976, 0.2445]], "relaxed_in": "r²SCAN", "starting_structure": "a calculated one from the Open Quantum Materials Database"}, "values": {"sites": {"Ga": {"Vzz_1e21_V_per_m2": 2.81, "asymmetry": 0.16, "isotope": "69Ga", "quadrupole_coupling_size_MHz": 11.6, "highest_NQR_line_MHz": 5.84}, "Sb": {"Vzz_1e21_V_per_m2": 6.73, "asymmetry": 0.81, "Vzz_axis": "at right angles to c (towards a neighbouring O)", "isotope": "121Sb", "quadrupole_coupling_size_MHz": 88.3, "highest_NQR_line_MHz": 24.1}, "O1": {"Vzz_1e21_V_per_m2": -11.8, "asymmetry": 0.57, "isotope": "17O", "quadrupole_coupling_size_MHz": 7.32, "highest_NQR_line_MHz": 2.08}, "O2": {"Vzz_1e21_V_per_m2": -11.1, "asymmetry": 0.62, "isotope": "17O", "quadrupole_coupling_size_MHz": 6.89, "highest_NQR_line_MHz": 1.94}}}, "ground_state": {"method": "r²SCAN", "program": "dft", "energy_above_hull_meV_per_atom": 0, "magnetic_order": "none"}, "notes_on_the_results": {"notes": ["By Löwdin's projections, Sb's p orbital along the axis of Vzz holds 0.58 electrons, and the two across it 0.57 each on average. These counts move charge from anions to cations, so they compare only between sites with like neighbours, and to about 0.03 electron. In our tests an imbalance of under 0.2 electron followed the gradient poorly.", "Where the asymmetry is near 1, Vzz's sign and axis say little."]}, "run_times": {"this_property": ["r²SCAN single point with electric field gradients (12 atoms, 7×7×7 k-mesh): 10 s on 4 vCPUs (AMD EPYC).", "r²SCAN single point (12 atoms, 7×7×7 k-mesh): 14 s on 4 vCPUs (AMD EPYC).", "Together these used 96 vCPU-seconds."]}}